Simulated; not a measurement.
{"formula": "BaCdF4", "space_group": "Cmc2_1", "property": "refractive index and optical absorption", "method": {"name": "r²SCAN by independent particles, moved to HSE06's gap, without excitons, local fields, phonons or spin–orbit coupling", "program": "dft", "known_error": "In our tests on 54 crystals with direct gaps over 1.2 eV, it missed the refractive index measured below the gap by 3% on average, while Abbe numbers were about a quarter too high, and absorption near the edge was often only half the measured."}, "notes": ["The onsets rest on HSE06's gap, which is too narrow in such halides, and leave out excitons, which lower a real edge and so take back part of that error. In our tests on five, that gap lay from 1.5 eV under the measured edge of absorption to 0.3 above it.", "The remaining notes are on the crystal's structure and ground state.", "The gap of a halide in r²SCAN is typically 25 to 35% too narrow, by our tests."], "values": {"refractive_index_at_long_wavelengths": 1.52, "electronic_permittivity": 2.32, "refractive_index_at_589_nm": 1.53, "refractive_index_at_589_nm_by_polarisation": {"along a": 1.54, "along b": 1.53, "along c": 1.53}, "birefringence_at_long_wavelengths": 0.012, "birefringence_at_589_nm": 0.013, "abbe_number": 75, "onset_of_direct_absorption_at_1_per_μm_eV": 6.86, "onset_above_band_gap_eV": 0.91, "onset_of_direct_absorption_at_10_per_μm_eV": 7.43, "direct_absorption_at_589_nm_per_μm": 0, "efficiency_of_an_ideal_solar_cell_0.5_μm_thick_by_direct_absorption_percent": 0.0}, "structure": {"cell": {"a": 4.391, "b": 15.937, "c": 5.866}, "sites": [["Ba", "4a", 0, 0.1664, 0], ["Cd", "4a", 0, 0.416, 0.0436], ["F", "4a", 0, 0.0916, 0.5613], ["F", "4a", 0, 0.2979, 0.2575], ["F", "4a", 0, 0.322, 0.7676], ["F", "4a", 0, 0.4553, 0.4194]], "relaxed_in": "r²SCAN", "starting_structure": "a calculated one, made by putting other elements into a structure from the Materials Project or the Crystallography Open Database and relaxing it with the learned potential PET-OMat"}, "ground_state": {"method": "r²SCAN", "program": "dft", "energy_above_hull_meV_per_atom": 35, "magnetic_order": "none"}, "notes_on_the_results": {"notes": ["Every transition is moved up by 1.36 eV, which makes the least direct gap 6.30 eV, as in HSE06. The band gap in HSE06 is 5.95 eV, and without phonons nothing is absorbed between the two.", "The transition across r²SCAN's least direct gap, at Γ, is weak: its Kane energy 2|p|²/m is 0.06 eV, as a mean over polarisations (0.00 along a, 0.00 along b and 0.17 along c). The first transition at that point whose mean Kane energy is 1 eV or more lies 0.57 eV higher.", "Direct absorption that is under 1 per μm, but can still matter in a thick piece, begins at the least direct gap of 6.30 eV.", "Some polarisation reaches 1 per μm at 6.80 eV, and at 6.91 eV all of them do, a spread of 0.11 eV. By axis, it is first reached at 6.91 eV along a, 6.80 eV along b and 6.83 eV along c.", "Up to 13 eV, the mean ε₂, smoothed by 0.1 eV, has peaks of 1.2 at 9.1 eV and 2.4 at 12.3 eV."]}, "run_times": {"this_property": ["HSE06 single point with band energies (12 atoms, 36 k-points, bands at 2 k-points): 21 s on 16 vCPUs (Intel Xeon).", "r²SCAN single point with independent-particle optics (12 atoms, 80 k-points, 40-point k-mesh for the optics, 110 bands, k·p interpolation between the k-points): 84 s on 4 vCPUs (Intel Xeon).", "r²SCAN single point with independent-particle optics (12 atoms, 80 k-points, 1 k-point for the optics, 36 empty bands): 27 s on 4 vCPUs (Intel Xeon).", "Together these used 13 vCPU-minutes."]}}